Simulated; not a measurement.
{"formula": "SrYbF5", "space_group": "C2/c", "property": "electric field gradients and quadrupole couplings", "method": {"name": "r²SCAN", "program": "dft", "known_error": "In our tests on 74 crystals, none a known magnet or with a U, 83 quadrupole couplings lay typically 10% from the measured ones, but small ones can be far off, and in four salts with nearly degenerate d orbitals Fe's Mössbauer splittings were mostly 1.6 to 3 times too large."}, "notes": ["The gradients are for atoms at rest. Vzz is the tensor's principal value of largest size. A coupling is the size of eQVzz/h, for the isotope's tabulated quadrupole moment Q (Stone, IAEA, INDC(NDS)-0833, 2021). A site's number counts its element's sites in the structure's order.", "Spin–orbit coupling is left out, which can move the gradients at and beside Yb. In our tests it moved some heavy elements' by next to nothing, and Bi's in Bi₂Se₃ by over half.", "The gradients are those of the magnetic state, whose order, uneven filling of the orbitals or slight distortion can give a site a gradient or an asymmetry that the structure's symmetry forbids. Where it makes a site's atoms differ, the largest is given. An NQR line leaves out the hyperfine field of that order, which would split it.", "The remaining notes are on the crystal's structure and ground state.", "r²SCAN binds trivalent Yb too weakly, by about 0.6 eV for each Yb atom beyond its usual error, and divalent YbCl₂ by 0.4, in our tests against measurement. It also puts Yb's filled 4f levels too high, which narrows the gap of a compound of divalent Yb or closes it.", "Beside the open 4f shell of trivalent Ce, Eu or Yb, the gap in r²SCAN usually opens at the 4f levels, and was 4 to 8 times too narrow in our tests on five oxides.", "With spin–orbit coupling a gap in r²SCAN is usually too narrow, so it needn't be nearer the real one than the gap without.", "r²SCAN can choose the wrong magnetic order, or give one to a crystal that really has none."], "caution": "Some of these results are doubtful; see the notes after them.", "structure": {"cell": {"a": 4.265, "b": 15.532, "c": 5.627, "beta": 93.24}, "sites": [["Sr", "4e", 0, 0.1756, 0.25], ["Yb", "4e", 0, 0.4245, 0.25], ["F", "4e", 0, 0.8784, 0.25], ["F", "8f", 0.01, 0.3116, 0.0032], ["F", "8f", 0.2327, 0.4623, 0.6015]], "relaxed_in": "r²SCAN", "starting_structure": "a guess, made by putting other elements into another crystal's structure, and relaxing or resizing it with learned potentials"}, "values": {"sites": {"Sr": {"Vzz_1e21_V_per_m2": 3.98, "asymmetry": 0.35, "Vzz_axis": "at 59° to its shortest bond (to F)", "isotope": "87Sr", "quadrupole_coupling_size_MHz": 29.4, "highest_NQR_line_MHz": 4.85}, "Yb": {"Vzz_1e21_V_per_m2": null}, "F1": {"Vzz_1e21_V_per_m2": 4.14, "asymmetry": 0.52}, "F2": {"Vzz_1e21_V_per_m2": -1.9, "asymmetry": 0.91}, "F3": {"Vzz_1e21_V_per_m2": -3.79, "asymmetry": 0.54}}}, "ground_state": {"method": "r²SCAN", "program": "dft", "energy_above_hull_meV_per_atom": 0, "magnetic_order": "ferromagnetic", "kind_of_order_is_decided_in_this_method": false}, "notes_on_the_results": {"notes": ["In 10²¹ V/m², Vzz comes out as +11.0 (asymmetry 0.28) at Yb. That isn't given as a value, since the f shell may be partly filled, and this calculation can't be relied on for which of its orbitals are filled.", "Where the asymmetry is near 1, Vzz's sign and axis say little.", "The remaining notes are on the crystal's structure and ground state.", "The magnetic order is undecided, since the lowest states are too close to rank with confidence."]}, "run_times": {"this_property": ["r²SCAN single point with electric field gradients (14 atoms, 216 k-points, spin-polarised): 2.1 min on 16 vCPUs (Intel Xeon)."]}}